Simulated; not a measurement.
{"formula": "CaF2", "space_group": "Fm-3m", "property": "point defect", "of": {"defect": "F vacancy"}, "method": {"name": "DD-RSH-CAM supercell at one k-point, with the atoms relaxed from where r²SCAN left them after a search in PBEsol, and corrected for its size, with r²SCAN's changes of energy in a larger supercell of 117 atoms", "program": "VASP 6.6.1, with our DFT code for the band gap and the permittivities, and pydefect 0.10.1 for the correction", "known_error": "Seven anion vacancies' levels were 0.2 eV from measured ones on average; those tests had no larger supercell and no relaxation in the hybrid."}, "notes": ["Charges from +1 to −1 were calculated, in a supercell of 60 atoms whose images lie 10.2 Å apart. There, at one mean-value k-point, away from Γ, VASP relaxed six defect structures with PBEsol, and then, with r²SCAN, the best at each charge that the defect held. A relaxation stops, often at its first step in the second functional, once it is predicted to gain under 4 meV more in the first or 8 meV in the second, and that gain is counted. One that runs out of steps may have up to 50 meV left. The size correction (after Kumagai and Oba) uses a static permittivity of 7.2.", "VASP then relaxed the perfect cell and three of the defect's structures in DD-RSH-CAM, on the same lattice. The perfect cell's atoms moved by up to 0.01 Å, which gained 0.00 eV, and the defect's structures were given the same moves beforehand. The valence-band top is the perfect cell's highest level, moved by r²SCAN's step from its k-point to the true top, and the gap of 13.3 eV is DD-RSH-CAM's by our DFT code. DD-RSH-CAM's share of exact exchange falls from 100% at short range to 46% at long range, which is the inverse of the crystal's electronic permittivity, and is half way between at 0.3 Å.", "In our tests on seven alkali halides, DD-RSH-CAM's gap was within 0.45 eV of the measured one in five, and 0.8 and 1.3 eV too wide in the two fluorides. So this gap may be too wide, and levels may lie nearer one edge or both than is given.", "The remaining notes are on the crystal's structure and ground state.", "The gap of a halide in r²SCAN is typically 25 to 35% too narrow, by our tests."], "caution": "The crystal's structure or ground state is in some doubt; see the notes after the results.", "structure": {"cell": {"a": 5.44}, "sites": [["Ca", "4a", 0, 0, 0], ["F", "8c", 0.25, 0.25, 0.25]], "relaxed_in": "r²SCAN", "starting_structure": "a measured one from the Crystallography Open Database"}, "values": {"host_band_gap_eV": 13.34, "stable_charges": [1, 0, -1], "transition_levels": [{"charges": "+1/0", "above_valence_band_eV": 10.43, "below_conduction_band_eV": 2.91}, {"charges": "0/-1", "above_valence_band_eV": 11.44, "below_conduction_band_eV": 1.91}], "capture_of_a_carrier": {"charge_before": 0, "captures": "hole", "zero_phonon_line_eV": 10.43, "relaxation_energy_eV": 1.99, "mean_phonon_energy_meV": 40, "huang_rhys_factor": 49.8, "classical_barrier_to_nonradiative_capture_eV": 8.94, "emission_peak_if_radiative_eV": 8.44, "emission_width_at_300_K_eV": 0.83}}, "ground_state": {"method": "r²SCAN", "program": "our DFT code", "energy_above_hull_meV_per_atom": 0, "magnetic_order": "none"}, "notes_on_the_results": {"notes": ["With r²SCAN, VASP also relaxed the states that are stable or nearly so in a larger supercell, of 117 atoms whose images lie 12.8 Å apart, and corrected them likewise. That changed their energies by −0.01 eV at +1, 0.00 eV at 0 and 0.00 eV at −1. DD-RSH-CAM wasn't run in that cell, and its energies at those charges are given the same changes.", "As the Fermi level rises through the gap, the defect's charge goes from +1 to 0, then −1. (+1/0) lies 10.43 eV above the valence-band top and 2.91 eV below the conduction-band bottom. (0/−1) lies 11.44 eV above the valence-band top and 1.91 eV below the conduction-band bottom.", "Counting from the valence-band top, the study from r²SCAN's energies, in HSE06's gap of 9.4 eV, has (+1/0) at 7.44 eV; (0/−1) at 8.55 eV. That puts (+1/0) 2.01 eV and (0/−1) 0.90 eV below HSE06's conduction-band bottom.", "At a charge of +1, its 4 nearest Ca (at first 2.36 Å away) move about 0.2 Å outwards, and its 6 nearest F (at first 2.72 Å away) move about 0.25 Å inwards. At a charge of 0, with one unpaired electron and 64% of the atoms' spin on four Ca, its 4 nearest Ca (at first 2.36 Å away) move about 0.05 Å outwards, and its 6 nearest F (at first 2.72 Å away) move by under 0.05 Å on average. At a charge of −1, its 4 nearest Ca (at first 2.36 Å away) move about 0.05 Å inwards, and its 6 nearest F (at first 2.72 Å away) move about 0.1 Å outwards.", "The defect's own relaxation in DD-RSH-CAM gained 0.00 eV at +1, 0.01 eV at 0 and 0.04 eV at −1.", "At a charge of 0 the defect can capture a hole from the valence-band top, which frees 10.43 eV. The atoms then move, by 3.3 amu^½ Å in mass-weighted distance, and give 1.99 eV to phonons, so the emission peaks at 8.44 eV. Of that relaxation, 0.75 eV is the correction for the cell's size, mostly for the ions' polarisation beyond it. The motion and its forces are only those within the cell. By the forces that set off that motion, the phonons' mean energy is 40 meV, and so the Huang–Rhys factor is 50. That makes the band 0.66 eV wide at half its height in the cold, and 0.83 eV at 300 K. The two states' parabolas cross 8.9 eV up, which is the classical barrier to capture without light. Any error in DD-RSH-CAM's gap passes into these energies. Stiff modes rule the phonons' mean energy, so the Huang–Rhys factor is a lower bound. This hybrid's light wasn't checked against measurement.", "The remaining notes are on the crystal's structure and ground state.", "Only estimates put some other structures of this formula higher, so one may still be lower. They rest partly on a stored DFT result in our DFT code's r²SCAN+rVV10, shifted by a fit to the scale of our DFT code's r²SCAN, and partly on a structure that a learned potential relaxed, and DFT didn't."]}, "run_times": {"this_property": ["Our DFT code, r²SCAN DFPT permittivity and Born charges with their ground state (3 atoms, 6×6×6 k-mesh, 6×6×6 k-mesh for the density and further k-points of its own for the field's response): 4 s on 4 vCPUs (Intel Xeon 6975P-C).", "Our DFT code, RPA@r²SCAN dielectric matrix at one q-point with its ground state (3 atoms, 2×2×2 k-mesh, 361 empty bands, 150 eV screening cutoff): 2 s on 4 vCPUs (AMD EPYC).", "Our DFT code, DD-RSH-CAM single point (3 atoms, 5×5×5 k-mesh): 4 s on 16 vCPUs (AMD EPYC).", "Our DFT code, DD-RSH-CAM's screened stand-in single point with band energies (3 atoms, 5×5×5 k-mesh, bands at 3 k-points): 4 s on 16 vCPUs (AMD EPYC).", "Our DFT code, r²SCAN single point (3 atoms, 6×6×6 k-mesh): 3 s on 4 vCPUs (AMD EPYC).", "Our DFT code, HSE06 single point with band energies (3 atoms, 5×5×5 k-mesh, bands at 3 k-points): 5 s on 16 vCPUs (AMD EPYC).", "Our DFT code, r²SCAN single point with band energies (3 atoms, 432 k-points, bands at 4 k-points): 3 s on 4 vCPUs (AMD EPYC).", "Our DFT code, r²SCAN DFPT Γ-point phonons, permittivity and Born charges with their ground state (3 atoms, 6×6×6 k-mesh, 6×6×6 k-mesh for the density and further k-points of its own for the field's response): 6 s on 4 vCPUs (AMD EPYC).", "pydefect, finite-size charge corrections, 11 runs: 2 to 3 s each on 4 vCPUs, summing to 23 s.", "Its runs, timed or not, include those on the perfect crystal, and the semilocal search for the defect's structures."]}}